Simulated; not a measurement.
{"formula": "VCr3Rh4", "space_group": "I4/mmm", "property": "altermagnetism and spin splitting", "method": {"name": "r²SCAN", "program": "dft", "known_error": "Its classing of a given order agreed with a second analysis for all 137 antiferromagnets in our tests, so it is as sure as the calculated order and structure."}, "notes": ["The remaining notes are on the crystal's structure and ground state.", "r²SCAN puts the magnetic metals Cr, Fe and Co too low in energy beside many of their compounds, so one that has been made can seem unstable, most of all where that element is among its competing phases.", "r²SCAN can give a metal moments that are too large, or that the real one lacks, and can choose the wrong order.", "r²SCAN's large moments on Cr made several metals' volumes over 5% too large in our tests."], "structure": {"cell": {"a": 3.869, "c": 14.54}, "sites": [["V", "2a", 0, 0, 0], ["Cr", "2b", 0, 0, 0.5], ["Cr", "4e", 0, 0, 0.2502], ["Rh", "8g", 0, 0.5, 0.1217]], "relaxed_in": "r²SCAN", "starting_structure": "a calculated one from the Alexandria database"}, "values": {"is_altermagnet": false, "largest_spin_moment_within_a_sphere_μB": 2.97}, "ground_state": {"method": "r²SCAN", "program": "dft", "energy_above_hull_meV_per_atom": 38, "magnetic_order": "antiferromagnetic"}, "notes_on_the_results": {"notes": ["In the calculated order, spins are opposed in all of the Cr1–V pairs at 2.74 Å and in all of the Cr2–Cr2 pairs at 2.74 Å. An element's sites are numbered as they come in the structure. The real crystal's pattern can be another.", "It isn't an altermagnet, since a translation takes one spin's atoms to the other's, which makes the two spins' bands the same at every k-point. None of the orders that were searched is one."]}}